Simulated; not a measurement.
{"formula": "BaPtF6", "space_group": "R-3", "property": "band gap", "method": {"name": "HSE06, without phonons or spin–orbit coupling, but for the values that name the coupling", "program": "dft", "known_error": "We have no test on such crystals, and in our tests on nine compounds of Pd, Pt or Ir without moments, none an oxide, fluoride or chloride, HSE06 missed the measured gap by 0.3 eV on average, either way."}, "notes": ["If this gap lies between the filled and the empty d levels of Pt, excitations within that shell can absorb light far below it.", "The change that spin–orbit coupling makes to the gap is from HSE06 made self-consistent with it.", "Coordinates of k are in the reciprocal axes of the conventional cell."], "values": {"band_gap_eV": 4.92, "gap_type": "indirect", "valence_top_at": "zone-boundary point k = (0.5, 0.5, 0)", "conduction_bottom_at": "Γ", "least_direct_gap_eV": 4.95, "least_direct_gap_at": "zone-boundary point k = (0.5, 0.5, 0)", "band_gap_with_spin_orbit_eV": 4.65, "least_direct_gap_with_spin_orbit_eV": 4.75}, "structure": {"cell": {"a": 7.376, "c": 7.245}, "sites": [["Ba", "3a", 0, 0, 0], ["Pt", "3b", 0, 0, 0.5], ["F", "18f", 0.0651, 0.231, 0.6673]], "relaxed_in": "r²SCAN", "starting_structure": "a calculated one, made by putting other elements into a structure from the Materials Project or the Crystallography Open Database and relaxing it with the learned potential PET-OMat"}, "ground_state": {"method": "r²SCAN", "program": "dft", "energy_above_hull_meV_per_atom": 0, "band_gap_eV": 3.22, "band_gap_with_spin_orbit_eV": 2.96, "magnetic_order": "none"}, "run_times": {"this_property": ["HSE06 single point with band energies (8 atoms, 54 k-points, bands at 2 k-points): 30 s on 16 vCPUs (Intel Xeon).", "HSE06+SOC single point with band energies (8 atoms, 54 k-points, bands at 2 k-points): 72 s on 16 vCPUs (AMD EPYC).", "Together these used 27 vCPU-minutes."]}}